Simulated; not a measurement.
{"formula": "Sc5RuIn2", "space_group": "Pbam", "property": "relaxed structure and formation energy", "method": {"name": "r²SCAN", "program": "dft", "known_error": "On alloys and other crystals with few anions or none in our tests, it missed measured formation enthalpies by 0.05 eV per atom and volumes by 1.5% on average. Its competing phases and elements may have used any of our builds. Put on one zero, their energies agreed within 0.13 meV per atom in nine of ten, but about one magnetic run in fifty ended in another state."}, "notes": ["A learned potential took the relaxation's first steps, and DFT finished it. No distortion of lower symmetry was looked for, except any that an order of spins or orbitals brings, so the crystal may be unstable against one.", "The hull is built from a list of measured and predicted phases of these elements, in the same method. Most of those were relaxed by a learned potential and then loosely by DFT, which in a few left the potential's cell as it was.", "In our tests the cohesive energies of 22 transition metals missed by 0.4 eV per atom on average, and a compound carries its elements' errors in proportion.", "The states at the Fermi level are averaged over about 0.1 eV.", "A label such as Sc1 counts that element's sites, in the structure's order.", "The formation energy is relative to hcp Sc (ferromagnetic in r²SCAN, unlike the real metal; the moments lower that metal by about 40 meV per Sc atom), hcp Ru and tetragonal In.", "Our list of phases has no other structure of this formula, so none was compared."], "caution": "Some of these results are doubtful; see the notes after them.", "values": {"formation_energy_eV_per_atom": -0.474, "energy_above_hull_meV_per_atom": 53, "cohesive_energy_eV_per_atom": 4.38, "band_gap_eV": 0.0, "states_at_fermi_level_per_eV_per_atom": 0.66, "unenhanced_sommerfeld_coefficient_mJ_per_K2_per_mol_of_atoms": 1.56, "density_g_per_cm3": 5.36, "volume_Å3_per_atom": 21.5, "magnetic_order": "none", "dimensions_of_bonding": 3, "is_polar": false, "nearest_neighbours_Å": {"Sc–Ru": 2.65, "Sc–In": 2.95}, "neighbours": {"Sc1": "4 In at 3.05 Å, 2 Ru at 3.12 Å and 8 Sc (4 at 3.32, 2 at 3.39 and 2 at 3.53 Å)", "Sc2": "1 Ru at 2.65 Å, 4 In (2 at 2.95 and 2 at 3.20 Å) and 8 Sc at 3.21 to 3.53 Å", "Sc3": "2 Ru at 2.79 Å, 4 In at 2.98 to 3.39 Å and 7 Sc at 3.04 to 3.51 Å", "Ru": "8 Sc (2 at 2.65, 4 at 2.79 and 2 at 3.12 Å) [cube]", "In": "10 Sc at 2.95 to 3.39 Å"}, "shortest_distances_of_other_pairs_Å": {"Ru–In": 3.72, "In–In": 3.9}, "lowest_mixture_of_other_formulas": [{"formula": "Sc2In", "space_group": "P6_3/mmc", "share_of_atoms": 0.562, "formation_energy_eV_per_atom": -0.477, "structure_is_from": "the Materials Project"}, {"formula": "Sc2RuIn", "space_group": "P4/mmm", "share_of_atoms": 0.25, "formation_energy_eV_per_atom": -0.655}, {"formula": "Sc2Ru", "space_group": "I4/mmm", "share_of_atoms": 0.188, "formation_energy_eV_per_atom": -0.506, "structure_is_from": "OQMD"}], "energy_above_that_mixture_meV_per_atom": 53}, "structure": {"cell": {"a": 6.234, "b": 11.776, "c": 4.685}, "sites": [["Sc", "2a", 0, 0, 0], ["Sc", "4g", 0.1099, 0.2822, 0], ["Sc", "4h", 0.167, 0.5943, 0.5], ["Ru", "2c", 0, 0.5, 0], ["In", "4h", 0.1339, 0.8503, 0.5]], "relaxed_in": "r²SCAN", "before_relaxation": {"source": "a guess, made by putting other elements into a known structure and scaling its cell", "space_group": "Pbam", "cell": {"a": 7.331, "b": 10.996, "c": 4.305}, "sites": [["Sc", "2a", 0, 0, 0], ["Sc", "4g", 0.1435, 0.2962, 0], ["Sc", "4h", 0.1861, 0.5735, 0.5], ["Ru", "2c", 0, 0.5, 0], ["In", "4h", 0.072, 0.8337, 0.5]]}}, "notes_on_the_results": {"notes": ["The crystal's relaxation moved far from the starting structure.", "No lower state came from starting with parallel or opposed spins."]}, "run_times": {"relaxation_and_ground_state": ["The learned potential PET-MAD, first guess at the structure, which DFT may not use (16 atoms): 15 s on 4 vCPUs (AMD EPYC).", "r²SCAN single point, 2 runs (16 atoms): 10 s (96 k-points, light settings) and 22 s (30 k-points, spin-polarised) on 4 vCPUs (AMD EPYC).", "r²SCAN single point, 12 runs (16 atoms): from 9 s to 32 s (both of those: 96 k-points, spin-polarised, light settings) on 16 vCPUs, summing to 3.1 min.", "r²SCAN relaxation, 2 runs (16 atoms): 13 s (120 k-points, 3 steps) and 32 s (126 k-points, 8 steps) on 16 vCPUs (Intel Xeon).", "r²SCAN single point with band energies (16 atoms, 140 k-points, bands at 130 k-points): 18 s on 16 vCPUs (Intel Xeon).", "Together these used 70 vCPU-minutes."]}}